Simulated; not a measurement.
{"material": "amorphous Zn₀.₆Ti₀.₄O₁.₀₂N₀.₂₅ on 4H-SiC", "family": "amorphous insulators on GaN and silicon carbide", "design": {"channel": "4H-SiC", "host": "Zn", "guest": "Ti", "share": 0.4, "nitrogen": 0.2}, "what": "one periodic stack of amorphous Zn₀.₆Ti₀.₄O₁.₀₂N₀.₂₅ and 4H-SiC(0001), with two interfaces", "formula": "Ti20Zn30C120H24N14O61Si120", "method": "Quenched from the melt with the learned potential PET-MAD, and partly relaxed in r²SCAN with the channel's inner planes held. The barriers use this stack's line-up, HSE06 edges for the channel, and dielectric-dependent PBE0 edges for the vibrating glass. The channel is two mirrored halves, whose backs are capped with hydrogen and face each other across a gap.", "check_against_measurements": {"summary": "Barriers for holes were compared with 18 photoemission values from three groups, mostly of simple oxides on GaN. A change of insulator within one group's values was 0.63 eV off, against 1.03 eV for predicting no change, but among the metal oxides alone it was hardly better than predicting no change. Barriers for electrons failed the same check (1.6 eV off, no better than no change), and oxynitrides, the interface's own dipole and the other properties are unchecked.", "properties": {"barrier for holes": {"bar": "missed, with an error in a change of 0.63 eV, where 0.5 was allowed and predicting no change gives 1.03", "least_change_taken_as_resolved": "0.65 eV"}}, "failed": {"barrier for electrons": "an error in a change of 1.63 eV, against a bar of 0.50 and 1.60 for predicting no change"}}, "known_limit": "Against 12 measured cases on GaN and SiC, ten of this method's conduction edges were within about 0.8 eV, as often high as low. MgO's was about 3 eV too low, and that of an oxide of Al and Ti 1.5 eV too high. So a change in the barrier for electrons between insulators was no better than predicting none.", "caveats": ["By our own rule, a cell is partly crystallised if its cations' strongest Bragg peak is over half a perfect crystal's. Glassy ones have 0.15 to 0.4 of it, and some lie between.", "The hybrid's gaps of these glasses can miss those of real films by about 2 eV either way. Silica's is 9.9 eV against a measured 8.9 (Afanas'ev and Stesmans, 2000), and MgO's barriers on GaN are 2.3 eV for holes and 0.1 for electrons, against a measured 1.2 and 2.8 (Supardan and colleagues, 2019)."], "quench_ps": 14.1, "partly_crystallised": false, "strongest_bragg_peak_of_the_cations": 0.198, "barriers_ev": {"electrons": -1.191, "holes": 2.044}, "r2scan_gap_at_one_k_point_ev": 0.975, "largest_force_left_ev_angstrom": 0.787, "structure_from_learned_potential": {"lattice_angstrom": [[9.228, 5.328, 0.0], [-9.228, 5.328, 0.0], [0.0, 0.0, 45.291]], "sites_fractional": [["Si", 0.9983, 0.4988, 0.6051], ["Si", 0.1648, 0.8334, 0.6056], ["Si", 0.0009, 0.999, 0.6053], ["Si", 0.1652, 0.3332, 0.6047], ["Si", 0.3334, 0.6664, 0.6061], ["Si", 0.3326, 0.1677, 0.6054], ["Si", 0.4968, 0.5025, 0.6056], ["Si", 0.6699, 0.8349, 0.6056], ["Si", 0.4985, 0.9984, 0.6067], ["Si", 0.6676, 0.3376, 0.6068], ["Si", 0.8351, 0.6677, 0.605], ["Si", 0.8343, 0.1659, 0.6048], ["C", 0.1662, 0.6668, 0.5921], ["C", 0.3326, 0.0003, 0.5918], ["C", 0.1662, 0.1666, 0.5915], ["C", 0.3307, 0.5001, 0.5909], ["C", 0.5006, 0.833, 0.5917], ["C", 0.4993, 0.3348, 0.5918], ["C", 0.6672, 0.6668, 0.5917], ["C", 0.8357, 0.0006, 0.5911], ["C", 0.6665, 0.1675, 0.5922], ["C", 0.8337, 0.501, 0.5913], ["C", 0.0002, 0.8339, 0.5907], ["C", 0.9994, 0.3332, 0.5907], ["Si", 0.1667, 0.6668, 0.55], ["Si", 0.3334, 0.0001, 0.55], ["Si", 0.1666, 0.1666, 0.5496], ["Si", 0.3329, 0.5001, 0.5496], ["Si", 0.5001, 0.8333, 0.55], ["Si", 0.5, 0.3335, 0.55], ["Si", 0.6666, 0.6666, 0.5499], ["Si", 0.8336, 1.0, 0.5496], ["Si", 0.6663, 0.1667, 0.5502], ["Si", 0.8331, 0.4999, 0.5497], ["Si", 0.0, 0.8335, 0.5495], ["Si", 0.9998, 0.3334, 0.5494], ["C", 0.1667, 0.5, 0.5357], ["C", 0.3333, 0.8333, 0.5357], ["C", 0.1667, 1.0, 0.5357], ["C", 0.3333, 0.3333, 0.5357], ["C", 0.5, 0.6667, 0.5357], ["C", 0.5, 0.1667, 0.5357], ["C", 0.6667, 0.5, 0.5357], ["C", 0.8333, 0.8333, 0.5357], ["C", 0.6667, 1.0, 0.5357], ["C", 0.8333, 0.3333, 0.5357], ["C", 0.0, 0.6667, 0.5357], ["C", 0.0, 0.1667, 0.5357], ["Si", 0.1667, 0.5, 0.4939], ["Si", 0.3333, 0.8333, 0.4939], ["Si", 0.1667, 1.0, 0.4939], ["Si", 0.3333, 0.3333, 0.4939], ["Si", 0.5, 0.6667, 0.4939], ["Si", 0.5, 0.1667, 0.4939], ["Si", 0.6667, 0.5, 0.4939], ["Si", 0.8333, 0.8333, 0.4939], ["Si", 0.6667, 1.0, 0.4939], ["Si", 0.8333, 0.3333, 0.4939], ["Si", 0.0, 0.6667, 0.4939], ["Si", 0.0, 0.1667, 0.4939], ["C", 0.1667, 0.6667, 0.48], ["C", 0.3333, 0.0, 0.48], ["C", 0.1667, 0.1667, 0.48], ["C", 0.3333, 0.5, 0.48], ["C", 0.5, 0.8333, 0.48], ["C", 0.5, 0.3333, 0.48], ["C", 0.6667, 0.6667, 0.48], ["C", 0.8333, 0.0, 0.48], ["C", 0.6667, 0.1667, 0.48], ["C", 0.8333, 0.5, 0.48], ["C", 0.0, 0.8333, 0.48], ["C", 0.0, 0.3333, 0.48], ["Si", 0.1667, 0.6667, 0.4383], ["Si", 0.3333, 0.0, 0.4383], ["Si", 0.1667, 0.1667, 0.4383], ["Si", 0.3333, 0.5, 0.4383], ["Si", 0.5, 0.8333, 0.4383], ["Si", 0.5, 0.3333, 0.4383], ["Si", 0.6667, 0.6667, 0.4383], ["Si", 0.8333, 0.0, 0.4383], ["Si", 0.6667, 0.1667, 0.4383], ["Si", 0.8333, 0.5, 0.4383], ["Si", 0.0, 0.8333, 0.4383], ["Si", 0.0, 0.3333, 0.4383], ["C", 1.0, 0.5, 0.4245], ["C", 0.1667, 0.8333, 0.4245], ["C", 0.0, 0.0, 0.4245], ["C", 0.1667, 0.3333, 0.4245], ["C", 0.3333, 0.6667, 0.4245], ["C", 0.3333, 0.1667, 0.4245], ["C", 0.5, 0.5, 0.4245], ["C", 0.6667, 0.8333, 0.4245], ["C", 0.5, 1.0, 0.4245], ["C", 0.6667, 0.3333, 0.4245], ["C", 0.8333, 0.6667, 0.4245], ["C", 0.8333, 0.1667, 0.4245], ["Si", 1.0, 0.5, 0.3827], ["Si", 0.1667, 0.8333, 0.3827], ["Si", 0.0, 0.0, 0.3827], ["Si", 0.1667, 0.3333, 0.3827], ["Si", 0.3333, 0.6667, 0.3827], ["Si", 0.3333, 0.1667, 0.3827], ["Si", 0.5, 0.5, 0.3827], ["Si", 0.6667, 0.8333, 0.3827], ["Si", 0.5, 1.0, 0.3827], ["Si", 0.6667, 0.3333, 0.3827], ["Si", 0.8333, 0.6667, 0.3827], ["Si", 0.8333, 0.1667, 0.3827], ["C", 0.1667, 0.6667, 0.3688], ["C", 0.3333, 0.0, 0.3688], ["C", 0.1667, 0.1667, 0.3688], ["C", 0.3333, 0.5, 0.3688], ["C", 0.5, 0.8333, 0.3688], ["C", 0.5, 0.3333, 0.3688], ["C", 0.6667, 0.6667, 0.3688], ["C", 0.8333, 0.0, 0.3688], ["C", 0.6667, 0.1667, 0.3688], ["C", 0.8333, 0.5, 0.3688], ["C", 0.0, 0.8333, 0.3688], ["C", 0.0, 0.3333, 0.3688], ["H", 0.1667, 0.6667, 0.3451], ["H", 0.3333, 0.0, 0.3451], ["H", 0.1667, 0.1667, 0.3451], ["H", 0.3333, 0.5, 0.3451], ["H", 0.5, 0.8333, 0.3451], ["H", 0.5, 0.3333, 0.3451], ["H", 0.6667, 0.6667, 0.3451], ["H", 0.8333, 0.0, 0.3451], ["H", 0.6667, 0.1667, 0.3451], ["H", 0.8333, 0.5, 0.3451], ["H", 0.0, 0.8333, 0.3451], ["H", 0.0, 0.3333, 0.3451], ["Si", 0.0011, 0.5046, 0.0001], ["Si", 0.1656, 0.8387, 0.9989], ["Si", 0.9996, 0.0027, 0.0004], ["Si", 0.1681, 0.338, 0.9997], ["Si", 0.3318, 0.6689, 0.9993], ["Si", 0.3359, 0.1685, 1.0], ["Si", 0.5052, 0.5067, 0.9997], ["Si", 0.6637, 0.8374, 0.9993], ["Si", 0.5049, 0.0076, 0.9998], ["Si", 0.6702, 0.3374, 0.9992], ["Si", 0.8341, 0.6725, 0.9995], ["Si", 0.8345, 0.1729, 0.0004], ["C", 0.1672, 0.6715, 0.0136], ["C", 0.3351, 0.0023, 0.0136], ["C", 0.1682, 0.1703, 0.0135], ["C", 0.3357, 0.5039, 0.0137], ["C", 0.4983, 0.837, 0.0136], ["C", 0.5027, 0.3374, 0.0135], ["C", 0.6688, 0.6728, 0.0138], ["C", 0.8323, 0.0037, 0.0135], ["C", 0.6682, 0.1716, 0.0147], ["C", 0.8342, 0.5051, 0.0136], ["C", 0.9998, 0.8361, 0.0143], ["C", 0.0023, 0.3378, 0.014], ["Si", 0.1669, 0.6678, 0.0551], ["Si", 0.3336, 0.0001, 0.0552], ["Si", 0.1671, 0.1674, 0.0552], ["Si", 0.3338, 0.5007, 0.0552], ["Si", 0.4995, 0.8339, 0.0552], ["Si", 0.5006, 0.334, 0.0551], ["Si", 0.6671, 0.6678, 0.0553], ["Si", 0.8329, 0.0004, 0.0552], ["Si", 0.6667, 0.1675, 0.0557], ["Si", 0.8333, 0.5009, 0.0552], ["Si", 0.9999, 0.8334, 0.0555], ["Si", 0.0005, 0.3341, 0.0555], ["C", 0.1667, 0.5, 0.0694], ["C", 0.3333, 0.8333, 0.0694], ["C", 0.1667, 1.0, 0.0694], ["C", 0.3333, 0.3333, 0.0694], ["C", 0.5, 0.6667, 0.0694], ["C", 0.5, 0.1667, 0.0694], ["C", 0.6667, 0.5, 0.0694], ["C", 0.8333, 0.8333, 0.0694], ["C", 0.6667, 1.0, 0.0694], ["C", 0.8333, 0.3333, 0.0694], ["C", 0.0, 0.6667, 0.0694], ["C", 0.0, 0.1667, 0.0694], ["Si", 0.1667, 0.5, 0.1112], ["Si", 0.3333, 0.8333, 0.1112], ["Si", 0.1667, 1.0, 0.1112], ["Si", 0.3333, 0.3333, 0.1112], ["Si", 0.5, 0.6667, 0.1112], ["Si", 0.5, 0.1667, 0.1112], ["Si", 0.6667, 0.5, 0.1112], ["Si", 0.8333, 0.8333, 0.1112], ["Si", 0.6667, 1.0, 0.1112], ["Si", 0.8333, 0.3333, 0.1112], ["Si", 0.0, 0.6667, 0.1112], ["Si", 0.0, 0.1667, 0.1112], ["C", 0.1667, 0.6667, 0.1251], ["C", 0.3333, 0.0, 0.1251], ["C", 0.1667, 0.1667, 0.1251], ["C", 0.3333, 0.5, 0.1251], ["C", 0.5, 0.8333, 0.1251], ["C", 0.5, 0.3333, 0.1251], ["C", 0.6667, 0.6667, 0.1251], ["C", 0.8333, 0.0, 0.1251], ["C", 0.6667, 0.1667, 0.1251], ["C", 0.8333, 0.5, 0.1251], ["C", 0.0, 0.8333, 0.1251], ["C", 0.0, 0.3333, 0.1251], ["Si", 0.1667, 0.6667, 0.1668], ["Si", 0.3333, 0.0, 0.1668], ["Si", 0.1667, 0.1667, 0.1668], ["Si", 0.3333, 0.5, 0.1668], ["Si", 0.5, 0.8333, 0.1668], ["Si", 0.5, 0.3333, 0.1668], ["Si", 0.6667, 0.6667, 0.1668], ["Si", 0.8333, 0.0, 0.1668], ["Si", 0.6667, 0.1667, 0.1668], ["Si", 0.8333, 0.5, 0.1668], ["Si", 0.0, 0.8333, 0.1668], ["Si", 0.0, 0.3333, 0.1668], ["C", 1.0, 0.5, 0.1806], ["C", 0.1667, 0.8333, 0.1806], ["C", 0.0, 0.0, 0.1806], ["C", 0.1667, 0.3333, 0.1806], ["C", 0.3333, 0.6667, 0.1806], ["C", 0.3333, 0.1667, 0.1806], ["C", 0.5, 0.5, 0.1806], ["C", 0.6667, 0.8333, 0.1806], ["C", 0.5, 1.0, 0.1806], ["C", 0.6667, 0.3333, 0.1806], ["C", 0.8333, 0.6667, 0.1806], ["C", 0.8333, 0.1667, 0.1806], ["Si", 1.0, 0.5, 0.2224], ["Si", 0.1667, 0.8333, 0.2224], ["Si", 0.0, 0.0, 0.2224], ["Si", 0.1667, 0.3333, 0.2224], ["Si", 0.3333, 0.6667, 0.2224], ["Si", 0.3333, 0.1667, 0.2224], ["Si", 0.5, 0.5, 0.2224], ["Si", 0.6667, 0.8333, 0.2224], ["Si", 0.5, 1.0, 0.2224], ["Si", 0.6667, 0.3333, 0.2224], ["Si", 0.8333, 0.6667, 0.2224], ["Si", 0.8333, 0.1667, 0.2224], ["C", 0.1667, 0.6667, 0.2363], ["C", 0.3333, 0.0, 0.2363], ["C", 0.1667, 0.1667, 0.2363], ["C", 0.3333, 0.5, 0.2363], ["C", 0.5, 0.8333, 0.2363], ["C", 0.5, 0.3333, 0.2363], ["C", 0.6667, 0.6667, 0.2363], ["C", 0.8333, 0.0, 0.2363], ["C", 0.6667, 0.1667, 0.2363], ["C", 0.8333, 0.5, 0.2363], ["C", 0.0, 0.8333, 0.2363], ["C", 0.0, 0.3333, 0.2363], ["H", 0.1667, 0.6667, 0.2599], ["H", 0.3333, 0.0, 0.2599], ["H", 0.1667, 0.1667, 0.2599], ["H", 0.3333, 0.5, 0.2599], ["H", 0.5, 0.8333, 0.2599], ["H", 0.5, 0.3333, 0.2599], ["H", 0.6667, 0.6667, 0.2599], ["H", 0.8333, 0.0, 0.2599], ["H", 0.6667, 0.1667, 0.2599], ["H", 0.8333, 0.5, 0.2599], ["H", 0.0, 0.8333, 0.2599], ["H", 0.0, 0.3333, 0.2599], ["N", 0.4671, 0.9896, 0.81], ["Zn", 0.1564, 0.4979, 0.9415], ["Zn", 0.9376, 0.7329, 0.7904], ["O", 0.3134, 0.3354, 0.9077], ["Ti", 0.8045, 0.9911, 0.8864], ["O", 0.3653, 0.8692, 0.9134], ["O", 0.1764, 0.9864, 0.6895], ["Zn", 0.2787, 0.6045, 0.836], ["O", 0.997, 0.8522, 0.7459], ["N", 0.8386, 0.2941, 0.6948], ["O", 0.593, 0.4615, 0.8803], ["O", 0.2404, 0.8076, 0.7333], ["O", 0.373, 0.3601, 0.6919], ["Ti", 0.5825, 0.9055, 0.8233], ["Ti", 0.8747, 0.1246, 0.7869], ["Zn", 0.8884, 0.724, 0.8804], ["Zn", 0.8194, 0.4774, 0.6721], ["O", 0.4877, 0.1698, 0.8552], ["Zn", 0.1478, 0.1529, 0.895], ["Zn", 0.3363, 0.9996, 0.6637], ["N", 0.9874, 0.1541, 0.8754], ["Zn", 0.4803, 0.8256, 0.941], ["O", 0.6026, 0.3349, 0.8022], ["O", 0.324, 0.6644, 0.9632], ["O", 0.8675, 0.8383, 0.692], ["O", 0.8433, 0.1672, 0.6413], ["O", 0.9915, 0.7071, 0.915], ["Ti", 0.6989, 0.186, 0.9375], ["O", 0.1044, 0.5148, 0.9013], ["O", 0.9777, 0.6694, 0.695], ["Ti", 0.6216, 0.8206, 0.7215], ["Ti", 0.261, 0.8437, 0.8198], ["Ti", 0.6592, 0.5085, 0.7784], ["O", 0.8332, 0.6774, 0.9628], ["O", 0.6816, 0.8458, 0.6413], ["O", 0.8262, 0.1831, 0.9648], ["N", 0.4941, 0.9931, 0.6446], ["N", 0.0492, 0.1491, 0.8088], ["O", 0.3395, 0.6657, 0.6421], ["Ti", 0.9512, 0.4425, 0.8729], ["Zn", 0.6568, 0.1715, 0.6599], ["Ti", 0.9998, 0.3439, 0.6663], ["N", 0.7401, 0.6474, 0.8053], ["O", 0.6832, 0.6998, 0.7391], ["O", 0.6863, 0.3374, 0.9632], ["Zn", 0.6682, 0.7064, 0.8348], ["Zn", 0.162, 0.5211, 0.7737], ["Ti", 0.0286, 0.3085, 0.724], ["Zn", 0.176, 0.7263, 0.8973], ["N", 0.6678, 0.3466, 0.6444], ["O", 0.5198, 0.0226, 0.9633], ["O", 0.4831, 0.667, 0.7004], ["Zn", 0.1227, 0.6217, 0.712], ["N", 0.4927, 0.4176, 0.7501], ["O", 0.1752, 0.347, 0.9635], ["O", 0.7416, 0.9477, 0.7991], ["Zn", 0.8301, 0.3838, 0.7648], ["Zn", 0.5115, 0.8316, 0.6599], ["O", 0.1587, 0.8548, 0.9632], ["O", 0.1554, 0.838, 0.6417], ["Zn", 0.8449, 0.9983, 0.6678], ["O", 0.1577, 0.3509, 0.7563], ["O", 0.8326, 0.8455, 0.8587], ["O", 0.8669, 0.1462, 0.7461], ["O", 0.303, 0.4394, 0.853], ["Zn", 0.6619, 0.6909, 0.9388], ["O", 0.8548, 0.6782, 0.6411], ["Ti", 0.6235, 0.2047, 0.8213], ["Zn", 0.3747, 0.8341, 0.7667], ["Zn", 0.1788, 0.1737, 0.6702], ["Ti", 0.1059, 0.2732, 0.8442], ["O", 0.1557, 0.3287, 0.6412], ["N", 0.1051, 0.8854, 0.8129], ["O", 0.507, 0.6485, 0.9072], ["N", 0.2779, 0.1031, 0.753], ["O", 0.0222, 0.1849, 0.6913], ["O", 0.0039, 0.5065, 0.9644], ["Zn", 0.504, 0.352, 0.6604], ["Zn", 0.8672, 0.5277, 0.94], ["O", 0.6906, 0.5199, 0.7001], ["Zn", 0.4979, 0.9692, 0.8821], ["O", 0.6429, 0.8294, 0.9636], ["O", 0.1604, 0.0045, 0.9143], ["O", 0.6887, 0.9762, 0.6957], ["O", 0.7531, 0.3096, 0.8547], ["Ti", 0.8453, 0.6837, 0.7253], ["O", 0.5244, 0.1283, 0.7015], ["O", 0.516, 0.5112, 0.9637], ["O", 0.6571, 0.22, 0.7516], ["O", 0.4959, 0.7132, 0.8336], ["O", 0.2699, 0.781, 0.8567], ["O", 0.8053, 0.2382, 0.8009], ["O", 0.9914, 0.4831, 0.6414], ["O", 0.7157, 0.0482, 0.9154], ["Ti", 0.6895, 0.1423, 0.7179], ["O", 0.995, 0.9936, 0.9648], ["O", 0.0551, 0.4159, 0.8411], ["O", 0.5476, 0.8883, 0.7469], ["N", 0.836, 0.568, 0.7581], ["O", 0.0034, 0.9924, 0.6421], ["O", 0.3269, 0.1692, 0.6422], ["Ti", 0.4335, 0.4892, 0.8855], ["Zn", 0.2896, 0.2907, 0.7517], ["Zn", 0.3394, 0.0177, 0.9373], ["Ti", 0.1766, 0.9389, 0.7294], ["Ti", 0.5253, 0.5096, 0.7137], ["Zn", 0.3184, 0.5062, 0.6681], ["O", 0.012, 0.4643, 0.7445], ["Ti", 0.0072, 0.8745, 0.9365], ["Zn", 0.9846, 0.9613, 0.8316], ["O", 0.7997, 0.3634, 0.9091], ["O", 0.4821, 0.5036, 0.6412], ["Zn", 0.484, 0.217, 0.74], ["O", 0.8392, 0.8519, 0.9144], ["O", 0.3423, 0.1697, 0.9641], ["O", 0.5331, 0.1664, 0.9123], ["Ti", 0.624, 0.3057, 0.8834], ["Ti", 0.988, 0.8164, 0.6673], ["N", 0.1413, 0.466, 0.6942], ["Zn", 0.3023, 0.1582, 0.851], ["Zn", 0.1657, 0.0605, 0.7887], ["O", 0.9455, 0.5948, 0.8623], ["N", 0.2447, 0.6866, 0.7967], ["Zn", 0.3474, 0.3398, 0.9486], ["N", 0.6608, 0.9896, 0.8591]]}, "structure_after_r2scan": {"lattice_angstrom": [[9.228, 5.328, 0.0], [-9.228, 5.328, 0.0], [0.0, 0.0, 45.291]], "sites_fractional": [["Si", 0.9977, 0.4954, 0.6052], ["Si", 0.1662, 0.8321, 0.6051], ["Si", 0.0012, 0.9967, 0.6049], ["Si", 0.1644, 0.3308, 0.6047], ["Si", 0.3337, 0.6651, 0.606], ["Si", 0.3319, 0.165, 0.6052], ["Si", 0.4952, 0.4991, 0.6062], ["Si", 0.67, 0.8322, 0.6053], ["Si", 0.4998, 0.999, 0.6064], ["Si", 0.6661, 0.3339, 0.6065], ["Si", 0.836, 0.6671, 0.6043], ["Si", 0.8338, 0.1627, 0.6048], ["C", 0.1658, 0.6643, 0.5924], ["C", 0.3331, 0.999, 0.5916], ["C", 0.1661, 0.165, 0.5915], ["C", 0.3305, 0.4984, 0.5913], ["C", 0.5009, 0.8321, 0.5919], ["C", 0.4987, 0.3328, 0.592], ["C", 0.6662, 0.6638, 0.592], ["C", 0.8355, 0.9981, 0.5911], ["C", 0.6674, 0.1664, 0.5921], ["C", 0.8334, 0.499, 0.5915], ["C", 0.001, 0.8326, 0.5904], ["C", 0.9989, 0.3309, 0.591], ["Si", 0.1665, 0.6661, 0.55], ["Si", 0.3335, 0.9999, 0.5498], ["Si", 0.1665, 0.1663, 0.5495], ["Si", 0.3328, 0.4998, 0.5497], ["Si", 0.5001, 0.8331, 0.55], ["Si", 0.4998, 0.3332, 0.55], ["Si", 0.6662, 0.6657, 0.5499], ["Si", 0.8338, 0.9996, 0.5495], ["Si", 0.6666, 0.1666, 0.5501], ["Si", 0.8331, 0.4995, 0.5497], ["Si", 0.0002, 0.8334, 0.5492], ["Si", 0.9997, 0.333, 0.5494], ["C", 0.1667, 0.5, 0.5357], ["C", 0.3333, 0.8333, 0.5357], ["C", 0.1667, 1.0, 0.5357], ["C", 0.3333, 0.3333, 0.5357], ["C", 0.5, 0.6667, 0.5357], ["C", 0.5, 0.1667, 0.5357], ["C", 0.6667, 0.5, 0.5357], ["C", 0.8333, 0.8333, 0.5357], ["C", 0.6667, 1.0, 0.5357], ["C", 0.8333, 0.3333, 0.5357], ["C", 0.0, 0.6667, 0.5357], ["C", 0.0, 0.1667, 0.5357], ["Si", 0.1667, 0.5, 0.4939], ["Si", 0.3333, 0.8333, 0.4939], ["Si", 0.1667, 1.0, 0.4939], ["Si", 0.3333, 0.3333, 0.4939], ["Si", 0.5, 0.6667, 0.4939], ["Si", 0.5, 0.1667, 0.4939], ["Si", 0.6667, 0.5, 0.4939], ["Si", 0.8333, 0.8333, 0.4939], ["Si", 0.6667, 1.0, 0.4939], ["Si", 0.8333, 0.3333, 0.4939], ["Si", 0.0, 0.6667, 0.4939], ["Si", 0.0, 0.1667, 0.4939], ["C", 0.1667, 0.6667, 0.48], ["C", 0.3333, 0.0, 0.48], ["C", 0.1667, 0.1667, 0.48], ["C", 0.3333, 0.5, 0.48], ["C", 0.5, 0.8333, 0.48], ["C", 0.5, 0.3333, 0.48], ["C", 0.6667, 0.6667, 0.48], ["C", 0.8333, 0.0, 0.48], ["C", 0.6667, 0.1667, 0.48], ["C", 0.8333, 0.5, 0.48], ["C", 0.0, 0.8333, 0.48], ["C", 0.0, 0.3333, 0.48], ["Si", 0.1667, 0.6667, 0.4383], ["Si", 0.3333, 0.0, 0.4383], ["Si", 0.1667, 0.1667, 0.4383], ["Si", 0.3333, 0.5, 0.4383], ["Si", 0.5, 0.8333, 0.4383], ["Si", 0.5, 0.3333, 0.4383], ["Si", 0.6667, 0.6667, 0.4383], ["Si", 0.8333, 0.0, 0.4383], ["Si", 0.6667, 0.1667, 0.4383], ["Si", 0.8333, 0.5, 0.4383], ["Si", 0.0, 0.8333, 0.4383], ["Si", 0.0, 0.3333, 0.4383], ["C", 1.0, 0.5, 0.4245], ["C", 0.1667, 0.8333, 0.4245], ["C", 0.0, 0.0, 0.4245], ["C", 0.1667, 0.3333, 0.4245], ["C", 0.3333, 0.6667, 0.4245], ["C", 0.3333, 0.1667, 0.4245], ["C", 0.5, 0.5, 0.4245], ["C", 0.6667, 0.8333, 0.4245], ["C", 0.5, 1.0, 0.4245], ["C", 0.6667, 0.3333, 0.4245], ["C", 0.8333, 0.6667, 0.4245], ["C", 0.8333, 0.1667, 0.4245], ["Si", 1.0, 0.5, 0.3827], ["Si", 0.1667, 0.8333, 0.3827], ["Si", 0.0, 0.0, 0.3827], ["Si", 0.1667, 0.3333, 0.3827], ["Si", 0.3333, 0.6667, 0.3827], ["Si", 0.3333, 0.1667, 0.3827], ["Si", 0.5, 0.5, 0.3827], ["Si", 0.6667, 0.8333, 0.3827], ["Si", 0.5, 1.0, 0.3827], ["Si", 0.6667, 0.3333, 0.3827], ["Si", 0.8333, 0.6667, 0.3827], ["Si", 0.8333, 0.1667, 0.3827], ["C", 0.1667, 0.6667, 0.3688], ["C", 0.3333, 0.0, 0.3688], ["C", 0.1667, 0.1667, 0.3688], ["C", 0.3333, 0.5, 0.3688], ["C", 0.5, 0.8333, 0.3688], ["C", 0.5, 0.3333, 0.3688], ["C", 0.6667, 0.6667, 0.3688], ["C", 0.8333, 0.0, 0.3688], ["C", 0.6667, 0.1667, 0.3688], ["C", 0.8333, 0.5, 0.3688], ["C", 0.0, 0.8333, 0.3688], ["C", 0.0, 0.3333, 0.3688], ["H", 0.1667, 0.6667, 0.3451], ["H", 0.3333, 0.0, 0.3451], ["H", 0.1667, 0.1667, 0.3451], ["H", 0.3333, 0.5, 0.3451], ["H", 0.5, 0.8333, 0.3451], ["H", 0.5, 0.3333, 0.3451], ["H", 0.6667, 0.6667, 0.3451], ["H", 0.8333, 0.0, 0.3451], ["H", 0.6667, 0.1667, 0.3451], ["H", 0.8333, 0.5, 0.3451], ["H", 0.0, 0.8333, 0.3451], ["H", 0.0, 0.3333, 0.3451], ["Si", 0.9997, 0.5018, 0.0003], ["Si", 0.1643, 0.8356, 0.9992], ["Si", 0.9987, 0.0003, 0.0], ["Si", 0.1678, 0.3348, 0.9994], ["Si", 0.3296, 0.6653, 0.9997], ["Si", 0.3345, 0.1672, 0.9994], ["Si", 0.504, 0.5043, 0.9998], ["Si", 0.6626, 0.8355, 0.9994], ["Si", 0.5039, 0.005, 0.0], ["Si", 0.6678, 0.3342, 0.9999], ["Si", 0.8332, 0.6697, 0.9999], ["Si", 0.8343, 0.1707, 0.0009], ["C", 0.1655, 0.669, 0.0136], ["C", 0.3341, 0.0008, 0.0131], ["C", 0.1671, 0.1676, 0.0132], ["C", 0.3346, 0.5012, 0.0137], ["C", 0.4971, 0.8348, 0.0135], ["C", 0.5008, 0.3349, 0.0134], ["C", 0.668, 0.671, 0.0137], ["C", 0.8322, 0.0017, 0.0133], ["C", 0.6674, 0.169, 0.0148], ["C", 0.8328, 0.5022, 0.0136], ["C", 0.9992, 0.8343, 0.0141], ["C", 0.0021, 0.3358, 0.0138], ["Si", 0.1665, 0.6674, 0.0553], ["Si", 0.3334, 0.9998, 0.0552], ["Si", 0.1668, 0.1669, 0.0552], ["Si", 0.3336, 0.5, 0.0553], ["Si", 0.4991, 0.8335, 0.0554], ["Si", 0.5001, 0.3335, 0.0553], ["Si", 0.6669, 0.6675, 0.0554], ["Si", 0.8329, 0.9999, 0.0553], ["Si", 0.6665, 0.1669, 0.056], ["Si", 0.8331, 0.5004, 0.0554], ["Si", 0.9997, 0.8331, 0.0556], ["Si", 0.0007, 0.3337, 0.0555], ["C", 0.1667, 0.5, 0.0694], ["C", 0.3333, 0.8333, 0.0694], ["C", 0.1667, 1.0, 0.0694], ["C", 0.3333, 0.3333, 0.0694], ["C", 0.5, 0.6667, 0.0694], ["C", 0.5, 0.1667, 0.0694], ["C", 0.6667, 0.5, 0.0694], ["C", 0.8333, 0.8333, 0.0694], ["C", 0.6667, 1.0, 0.0694], ["C", 0.8333, 0.3333, 0.0694], ["C", 0.0, 0.6667, 0.0694], ["C", 0.0, 0.1667, 0.0694], ["Si", 0.1667, 0.5, 0.1112], ["Si", 0.3333, 0.8333, 0.1112], ["Si", 0.1667, 1.0, 0.1112], ["Si", 0.3333, 0.3333, 0.1112], ["Si", 0.5, 0.6667, 0.1112], ["Si", 0.5, 0.1667, 0.1112], ["Si", 0.6667, 0.5, 0.1112], ["Si", 0.8333, 0.8333, 0.1112], ["Si", 0.6667, 1.0, 0.1112], ["Si", 0.8333, 0.3333, 0.1112], ["Si", 0.0, 0.6667, 0.1112], ["Si", 0.0, 0.1667, 0.1112], ["C", 0.1667, 0.6667, 0.1251], ["C", 0.3333, 0.0, 0.1251], ["C", 0.1667, 0.1667, 0.1251], ["C", 0.3333, 0.5, 0.1251], ["C", 0.5, 0.8333, 0.1251], ["C", 0.5, 0.3333, 0.1251], ["C", 0.6667, 0.6667, 0.1251], ["C", 0.8333, 0.0, 0.1251], ["C", 0.6667, 0.1667, 0.1251], ["C", 0.8333, 0.5, 0.1251], ["C", 0.0, 0.8333, 0.1251], ["C", 0.0, 0.3333, 0.1251], ["Si", 0.1667, 0.6667, 0.1668], ["Si", 0.3333, 0.0, 0.1668], ["Si", 0.1667, 0.1667, 0.1668], ["Si", 0.3333, 0.5, 0.1668], ["Si", 0.5, 0.8333, 0.1668], ["Si", 0.5, 0.3333, 0.1668], ["Si", 0.6667, 0.6667, 0.1668], ["Si", 0.8333, 0.0, 0.1668], ["Si", 0.6667, 0.1667, 0.1668], ["Si", 0.8333, 0.5, 0.1668], ["Si", 0.0, 0.8333, 0.1668], ["Si", 0.0, 0.3333, 0.1668], ["C", 1.0, 0.5, 0.1806], ["C", 0.1667, 0.8333, 0.1806], ["C", 0.0, 0.0, 0.1806], ["C", 0.1667, 0.3333, 0.1806], ["C", 0.3333, 0.6667, 0.1806], ["C", 0.3333, 0.1667, 0.1806], ["C", 0.5, 0.5, 0.1806], ["C", 0.6667, 0.8333, 0.1806], ["C", 0.5, 1.0, 0.1806], ["C", 0.6667, 0.3333, 0.1806], ["C", 0.8333, 0.6667, 0.1806], ["C", 0.8333, 0.1667, 0.1806], ["Si", 1.0, 0.5, 0.2224], ["Si", 0.1667, 0.8333, 0.2224], ["Si", 0.0, 0.0, 0.2224], ["Si", 0.1667, 0.3333, 0.2224], ["Si", 0.3333, 0.6667, 0.2224], ["Si", 0.3333, 0.1667, 0.2224], ["Si", 0.5, 0.5, 0.2224], ["Si", 0.6667, 0.8333, 0.2224], ["Si", 0.5, 1.0, 0.2224], ["Si", 0.6667, 0.3333, 0.2224], ["Si", 0.8333, 0.6667, 0.2224], ["Si", 0.8333, 0.1667, 0.2224], ["C", 0.1667, 0.6667, 0.2363], ["C", 0.3333, 0.0, 0.2363], ["C", 0.1667, 0.1667, 0.2363], ["C", 0.3333, 0.5, 0.2363], ["C", 0.5, 0.8333, 0.2363], ["C", 0.5, 0.3333, 0.2363], ["C", 0.6667, 0.6667, 0.2363], ["C", 0.8333, 0.0, 0.2363], ["C", 0.6667, 0.1667, 0.2363], ["C", 0.8333, 0.5, 0.2363], ["C", 0.0, 0.8333, 0.2363], ["C", 0.0, 0.3333, 0.2363], ["H", 0.1667, 0.6667, 0.2599], ["H", 0.3333, 0.0, 0.2599], ["H", 0.1667, 0.1667, 0.2599], ["H", 0.3333, 0.5, 0.2599], ["H", 0.5, 0.8333, 0.2599], ["H", 0.5, 0.3333, 0.2599], ["H", 0.6667, 0.6667, 0.2599], ["H", 0.8333, 0.0, 0.2599], ["H", 0.6667, 0.1667, 0.2599], ["H", 0.8333, 0.5, 0.2599], ["H", 0.0, 0.8333, 0.2599], ["H", 0.0, 0.3333, 0.2599], ["N", 0.4451, 0.9613, 0.8179], ["Zn", 0.15, 0.4875, 0.9422], ["Zn", 0.9197, 0.7225, 0.7842], ["O", 0.3259, 0.3487, 0.9047], ["Ti", 0.8, 0.9657, 0.8895], ["O", 0.3559, 0.8579, 0.915], ["O", 0.1796, 0.974, 0.6905], ["Zn", 0.253, 0.5514, 0.8357], ["O", 0.9957, 0.838, 0.7493], ["N", 0.8285, 0.2579, 0.6981], ["O", 0.6161, 0.4854, 0.8827], ["O", 0.2319, 0.7861, 0.7337], ["O", 0.3662, 0.3361, 0.6942], ["Ti", 0.5363, 0.8498, 0.8325], ["Ti", 0.8197, 0.0547, 0.7885], ["Zn", 0.8526, 0.684, 0.8817], ["Zn", 0.8227, 0.5024, 0.6642], ["O", 0.467, 0.1917, 0.8564], ["Zn", 0.1552, 0.1693, 0.8979], ["Zn", 0.3464, 0.0039, 0.6655], ["N", 0.9863, 0.1152, 0.874], ["Zn", 0.4725, 0.8097, 0.9419], ["O", 0.6025, 0.302, 0.8023], ["O", 0.3173, 0.6552, 0.9636], ["O", 0.8827, 0.8386, 0.6926], ["O", 0.8412, 0.158, 0.6414], ["O", 0.9878, 0.7029, 0.9141], ["Ti", 0.6958, 0.1831, 0.9398], ["O", 0.0941, 0.4993, 0.9019], ["O", 0.9765, 0.6601, 0.6936], ["Ti", 0.5903, 0.7947, 0.7221], ["Ti", 0.2474, 0.8089, 0.8224], ["Ti", 0.6559, 0.4727, 0.7798], ["O", 0.8336, 0.6732, 0.9629], ["O", 0.6811, 0.8387, 0.6412], ["O", 0.8275, 0.1815, 0.9649], ["N", 0.5003, 0.0007, 0.6444], ["N", 0.0034, 0.0993, 0.8069], ["O", 0.3408, 0.6658, 0.6424], ["Ti", 0.936, 0.4268, 0.8748], ["Zn", 0.6666, 0.1733, 0.6616], ["Ti", 0.9927, 0.3331, 0.6671], ["N", 0.7448, 0.6233, 0.805], ["O", 0.6792, 0.6992, 0.7361], ["O", 0.6802, 0.3296, 0.9636], ["Zn", 0.6607, 0.6873, 0.8308], ["Zn", 0.162, 0.4896, 0.7732], ["Ti", 0.0089, 0.268, 0.7246], ["Zn", 0.1707, 0.712, 0.8981], ["N", 0.6658, 0.3405, 0.6446], ["O", 0.522, 0.0214, 0.9631], ["O", 0.4475, 0.6306, 0.7049], ["Zn", 0.1126, 0.6001, 0.7122], ["N", 0.4945, 0.4007, 0.7507], ["O", 0.1749, 0.3396, 0.963], ["O", 0.6765, 0.8744, 0.8045], ["Zn", 0.8205, 0.375, 0.7501], ["Zn", 0.5131, 0.8369, 0.658], ["O", 0.1555, 0.849, 0.9629], ["O", 0.1607, 0.8378, 0.6413], ["Zn", 0.84, 0.9834, 0.668], ["O", 0.1538, 0.3203, 0.7537], ["O", 0.8059, 0.813, 0.86], ["O", 0.8519, 0.1085, 0.7483], ["O", 0.2593, 0.3577, 0.8469], ["Zn", 0.6659, 0.6865, 0.9408], ["O", 0.8602, 0.6802, 0.6406], ["Ti", 0.6129, 0.1735, 0.8246], ["Zn", 0.3619, 0.8013, 0.7665], ["Zn", 0.1759, 0.1696, 0.6678], ["Ti", 0.068, 0.2417, 0.8409], ["O", 0.1524, 0.3232, 0.6414], ["N", 0.1373, 0.9193, 0.8233], ["O", 0.5108, 0.6516, 0.909], ["N", 0.2728, 0.0812, 0.7548], ["O", 0.0173, 0.164, 0.6913], ["O", 0.0002, 0.5018, 0.9644], ["Zn", 0.5009, 0.3439, 0.6607], ["Zn", 0.8645, 0.525, 0.9405], ["O", 0.6841, 0.5184, 0.6976], ["Zn", 0.5194, 0.973, 0.8904], ["O", 0.6412, 0.8277, 0.9637], ["O", 0.1598, 0.0038, 0.913], ["O", 0.6668, 0.941, 0.6949], ["O", 0.7321, 0.2795, 0.8586], ["Ti", 0.8337, 0.6723, 0.7211], ["O", 0.5104, 0.1018, 0.704], ["O", 0.516, 0.5085, 0.9636], ["O", 0.6547, 0.1947, 0.754], ["O", 0.4715, 0.6422, 0.8469], ["O", 0.2629, 0.7336, 0.8568], ["O", 0.7715, 0.1687, 0.8079], ["O", 0.9859, 0.4749, 0.6419], ["O", 0.7226, 0.0516, 0.9153], ["Ti", 0.6695, 0.1051, 0.7198], ["O", 0.9947, 0.9882, 0.9642], ["O", 0.0296, 0.3921, 0.8418], ["O", 0.5437, 0.8919, 0.748], ["N", 0.8182, 0.5494, 0.7533], ["O", 0.0058, 0.9874, 0.6419], ["O", 0.3259, 0.1645, 0.6422], ["Ti", 0.4531, 0.514, 0.8827], ["Zn", 0.2881, 0.2663, 0.7431], ["Zn", 0.3371, 0.0145, 0.9375], ["Ti", 0.1727, 0.921, 0.7304], ["Ti", 0.5163, 0.4928, 0.7148], ["Zn", 0.3114, 0.5024, 0.6679], ["O", 0.0154, 0.4442, 0.7444], ["Ti", 0.016, 0.8716, 0.9368], ["Zn", 0.9676, 0.9398, 0.8368], ["O", 0.7906, 0.3622, 0.9107], ["O", 0.4756, 0.4945, 0.6421], ["Zn", 0.4788, 0.1898, 0.744], ["O", 0.8336, 0.8432, 0.9157], ["O", 0.3403, 0.1685, 0.9632], ["O", 0.5267, 0.1535, 0.912], ["Ti", 0.611, 0.3036, 0.8848], ["Ti", 0.0044, 0.8202, 0.6668], ["N", 0.131, 0.4459, 0.694], ["Zn", 0.2871, 0.0715, 0.8436], ["Zn", 0.1445, 0.0506, 0.7881], ["O", 0.933, 0.5757, 0.8618], ["N", 0.2467, 0.659, 0.7969], ["Zn", 0.351, 0.3423, 0.9465], ["N", 0.6434, 0.9528, 0.8628]]}, "definitions": "The barrier for holes is the channel's valence edge less the insulator's, and that for electrons is the insulator's conduction edge less the channel's. By our own rule, the glass's valence edge passes over one filled level for every 20 anions, which in oxides usually puts it 0.2 to 0.7 eV under the highest, and with nitrogen can put it further. Its conduction edge passes over up to as many empty levels that are spread over fewer than ten atoms.", "run_times": ["r²SCAN and HSE06 on the channel's crystal (8 atoms): 8 s on 16 vCPUs (Intel Xeon).", "melt, quench and vibrations of the glass with PET-MAD, 6 runs (125 atoms): 2,116 to 4,149 s each on 4 vCPUs (AMD EPYC).", "r²SCAN relaxation of the glass in the DFT code, 6 runs (125 atoms): 330 to 1,389 s each on 16 vCPUs (AMD EPYC, Intel Xeon).", "levels of the glass in the DFT code, once with HSE06 and twice with dielectric-dependent PBE0, 6 runs (125 atoms): 456 to 1,159 s each on 16 vCPUs (AMD EPYC, Intel Xeon).", "melt and quench of the insulator on the channel with PET-MAD, 10 runs (293 atoms): 778 to 2,453 s each on 16 vCPUs (AMD EPYC, Intel Xeon).", "r²SCAN relaxation of the stack in the DFT code, 10 runs (389 atoms): 245 to 793 s each on 16 vCPUs (AMD EPYC, Intel Xeon)."]}